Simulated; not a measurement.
{"material": "V₂C on F-terminated diamond(110)", "family": "contacts to diamond", "design": {"semiconductor": "diamond", "face": "(110)", "contact": "V2C", "termination": "F"}, "name": "V₂C on F-terminated diamond(110)", "semiconductor": "diamond", "semiconductor_face": "(110)", "contact": "V2C", "contact_structure": "relaxed from COD 1533881", "contact_space_group": "Pbcn", "spin": "none, so any magnetic order is left out", "terminating_element": "F", "segregated_element": null, "method": "Periodic cells of alternating semiconductor and contact, each with two interfaces and its own orientation of the contact, which takes the strain. The learned potential PET-MAD chose each cell's endings and arrangement. Our DFT code then relaxed all but the semiconductor's middle in r²SCAN (PAW, 480 eV). A barrier joins r²SCAN's Fermi level to the bulk's HSE06 band edges through the electrostatic potential in that middle, with spin–orbit coupling in the valence edge. It and the interface energy are means of the cell's two interfaces. The interface energy is against the bulk semiconductor and the strained contact, whose strain energy is the learned potential's, at the chemical potentials given, which are in the middle of any range that is left free, and against the pure element for any added atoms. That with no reservoir has each cell at the potentials that favour it least, of those that the two crystals allow. A relaxation has settled once its forces are under 0.12 eV/Å and the next step promises under 0.03 eV, or once they are under 0.35 eV/Å and two steps have gained under 0.03 eV.", "check_against_measurements": {"summary": "This method failed its comparison with measurements on such contacts. Against published hole barriers of 38 contacts on bare or terminated diamond, it was 0.62 eV off (root mean square), and 0.31 eV too high on average. The difference between two contacts or terminations was 0.66 eV off, which ties with the 0.67 eV of predicting none. Compounds and interface energies are unchecked. That comparison came before terminated faces were made to keep their order, and a rerun of most of those cases was no better. The calculated gap is 5.30 eV, against a measured 5.47 (as quoted by Baumann and Nemanich, Journal of Applied Physics 83, 2072, 1998). So these values are this method's, and aren't known to be a real contact's.", "properties": {}}, "notes": ["with one cell, the barrier is that of the arrangement found, and another search could give a different one", "the interface energy includes the added atoms' binding, against their own gas or crystal, so it can be negative", "every interface is clean and at 0 K; the search lets the outer 3 to 4 Å of each crystal mix, which for a reactive metal can take up most or all of the contact, as that may be only 11 Å thick", "the search is short and can miss the lowest arrangement, and the barriers have no image lowering or band bending", "the k-mesh is shifted to leave out the zone's centre, so states at a band's very edge aren't sampled; a negative barrier means that the Fermi level lies in the band, and its size is rough", "VASP supplied the band edges' small steps from the k-mesh to the true extrema, and the spin–orbit shift", "each face has one terminating atom for each of its outer atoms, and the search favoured arrangements that keep that layer on it under the contact"], "caution": "Some of these results are doubtful; see the notes after them.", "electron_barrier_eV": 3.17, "hole_barrier_eV": 2.13, "hse06_band_gap_eV": 5.3, "interface_energy_J_per_m2": -3.28, "interface_energy_with_no_reservoir_J_per_m2": -3.28, "values_are": "means over the cells", "cells_without_a_result": 0, "barrier_standard_error_eV": 0.23, "barrier_standard_error_is": "from the 0.23 eV by which such a contact's cells usually scatter", "chemical_potentials_against_the_elements_eV": {"C": 0.0, "V": -0.9}, "cells": [{"contact_face": "(110)", "contact_strains_percent": [0.7, -2.4], "area_angstrom2": 35.9, "formula": "C128F16V32", "electron_barrier_eV": 3.17, "hole_barrier_eV": 2.13, "interface_energy_J_per_m2": -3.28, "k_mesh": [6, 4, 1], "largest_force_eV_per_angstrom": 0.325, "relaxation_settled": false, "thickest_mixed_layer_angstrom": 0.0, "contact_atoms": 48, "contact_atoms_over_3.6_angstrom_from_the_semiconductors": 48, "structure_from_the_learned_potential": {"lattice_angstrom": [[5.035, 0.0, 0.0], [0.0, 7.121, 0.0], [-0.026, 0.235, 35.65]], "species": ["V", "V", "C", "C", "V", "V", "V", "V", "C", "C", "V", "V", "F", "F", "F", "F", "F", "F", "F", "F", "C", "C", "C", "C", "C", "C", "C", "C", "C", "C", "C", "C", "C", "C", "C", "C", "C", "C", "C", "C", "C", "C", "C", "C", "C", "C", "C", "C", "C", "C", "C", "C", "C", "C", "C", "C", "C", "C", "C", "C", "C", "C", "C", "C", "C", "C", "C", "C", "C", "C", "C", "C", "C", "C", "C", "C", "C", "C", "C", "C", "C", "C", "C", "C", "C", "C", "C", "C", "C", "C", "C", "C", "C", "C", "C", "C", "C", "C", "C", "C", "C", "C", "C", "C", "C", "C", "C", "C", "C", "C", "C", "C", "C", "C", "C", "C", "C", "C", "C", "C", "C", "C", "C", "C", "C", "C", "C", "C", "C", "C", "C", "C", "F", "F", "F", "F", "F", "F", "F", "F", "V", "V", "C", "C", "V", "V", "V", "V", "C", "C", "V", "V", "V", "V", "V", "V", "C", "C", "C", "C", "V", "V", "V", "V", "V", "V", "V", "V", "C", "C", "C", "C", "V", "V", "V", "V"], "cartesian_positions_angstrom": [[0.891, 6.943, -13.82], [4.242, 3.393, -13.817], [2.538, 0.537, -12.907], [2.594, 4.102, -12.896], [1.685, 2.346, -12.883], [3.45, 5.904, -12.874], [4.225, 1.242, -12.108], [0.905, 4.802, -12.094], [0.084, 2.996, -11.95], [0.016, 6.562, -11.946], [1.594, 0.176, -11.232], [3.536, 3.703, -11.223], [1.255, 1.311, -9.464], [1.253, 4.847, -9.455], [3.78, 4.869, -9.463], [3.779, 1.28, -9.453], [2.528, 3.02, -9.384], [2.512, 6.57, -9.376], [5.019, 3.001, -9.328], [5.043, 6.559, -9.319], [1.25, 4.412, -8.138], [3.779, 0.853, -8.139], [2.512, 3.589, -8.11], [1.255, 0.855, -8.128], [3.778, 4.409, -8.122], [2.515, 0.029, -8.113], [5.038, 0.024, -8.094], [-0.006, 3.583, -8.1], [1.257, 5.353, -6.939], [3.777, 1.795, -6.938], [3.774, 5.363, -6.938], [1.258, 1.802, -6.937], [2.513, 6.213, -6.927], [2.517, 2.659, -6.924], [0.006, 6.217, -6.909], [-0.004, 2.66, -6.916], [1.26, 4.446, -5.673], [3.775, 0.888, -5.672], [1.264, 0.883, -5.669], [2.522, 0.001, -5.668], [-0.003, 7.126, -5.659], [3.776, 4.449, -5.666], [2.52, 3.562, -5.661], [0.0, 3.567, -5.663], [2.518, 2.668, -4.408], [2.512, 6.229, -4.411], [3.773, 1.778, -4.413], [1.26, 1.778, -4.408], [0.001, 2.665, -4.413], [1.258, 5.342, -4.413], [-0.002, 6.227, -4.405], [3.772, 5.35, -4.407], [0.0, 0.0, -3.147], [3.777, 4.451, -3.147], [0.0, 3.561, -3.147], [3.777, 0.89, -3.147], [2.518, 0.0, -3.147], [1.259, 4.451, -3.147], [2.518, 3.561, -3.147], [1.259, 0.89, -3.147], [1.259, 1.78, -1.888], [0.0, 6.231, -1.888], [1.259, 5.341, -1.888], [0.0, 2.67, -1.888], [3.777, 1.78, -1.888], [2.518, 6.231, -1.888], [3.777, 5.341, -1.888], [2.518, 2.67, -1.888], [2.518, 3.561, -0.629], [1.259, 0.89, -0.629], [2.518, 0.0, -0.629], [1.259, 4.451, -0.629], [0.0, 3.561, -0.629], [3.777, 0.89, -0.629], [0.0, 0.0, -0.629], [3.777, 4.451, -0.629], [3.777, 5.341, 0.629], [2.518, 2.67, 0.629], [3.777, 1.78, 0.629], [2.518, 6.231, 0.629], [1.259, 5.341, 0.629], [0.0, 2.67, 0.629], [1.259, 1.78, 0.629], [0.0, 6.231, 0.629], [0.0, 0.0, 1.888], [3.777, 4.451, 1.888], [0.0, 3.561, 1.888], [3.777, 0.89, 1.888], [2.518, 0.0, 1.888], [1.259, 4.451, 1.888], [2.518, 3.561, 1.888], [1.259, 0.89, 1.888], [1.259, 1.78, 3.147], [0.0, 6.231, 3.147], [1.259, 5.341, 3.147], [0.0, 2.67, 3.147], [3.777, 1.78, 3.147], [2.518, 6.231, 3.147], [3.777, 5.341, 3.147], [2.518, 2.67, 3.147], [2.52, 0.003, 4.408], [0.0, 3.563, 4.408], [2.517, 3.562, 4.408], [5.034, -0.0, 4.409], [3.775, 4.448, 4.411], [1.262, 4.449, 4.411], [1.259, 0.886, 4.412], [3.777, 0.888, 4.411], [2.519, 2.668, 5.659], [0.001, 2.668, 5.667], [-0.001, 6.224, 5.669], [2.517, 6.228, 5.658], [1.259, 5.345, 5.668], [3.773, 5.344, 5.669], [1.26, 1.785, 5.668], [3.777, 1.784, 5.669], [2.522, 3.572, 6.915], [2.516, 0.01, 6.914], [1.26, 4.425, 6.93], [0.004, 0.016, 6.924], [3.781, 0.869, 6.934], [5.033, 3.573, 6.928], [3.779, 4.437, 6.935], [1.262, 0.875, 6.934], [2.518, 6.203, 8.092], [2.52, 2.643, 8.093], [5.035, 2.641, 8.107], [5.043, 6.202, 8.107], [1.267, 5.379, 8.116], [3.776, 1.822, 8.119], [3.778, 5.383, 8.132], [1.264, 1.825, 8.13], [2.521, 3.229, 9.316], [2.505, 6.779, 9.322], [0.001, 3.211, 9.383], [0.006, 6.772, 9.385], [3.773, 4.937, 9.446], [1.268, 1.378, 9.448], [3.781, 1.36, 9.462], [1.264, 4.917, 9.458], [0.992, 6.075, 11.216], [4.103, 2.498, 11.222], [2.517, 3.216, 11.942], [2.579, 6.78, 11.943], [3.405, 4.978, 12.098], [1.691, 1.418, 12.112], [0.912, 3.881, 12.866], [4.184, 0.318, 12.87], [0.054, 5.681, 12.899], [0.003, 2.123, 12.906], [1.706, 6.387, 13.814], [3.389, 2.834, 13.817], [0.894, 1.689, 14.681], [4.2, 5.248, 14.679], [1.652, 4.207, 15.555], [3.438, 0.646, 15.554], [2.536, 2.413, 15.594], [2.555, 5.973, 15.593], [0.026, 4.865, 16.492], [0.029, 1.304, 16.491], [4.177, 3.075, 16.528], [0.913, 6.636, 16.528], [3.427, 5.6, 17.361], [1.664, 2.043, 17.363], [0.908, 4.413, 18.286], [4.179, 0.853, 18.284], [1.657, 6.941, 19.116], [3.429, 3.38, 19.119], [2.542, 5.151, 19.156], [2.544, 1.59, 19.156], [0.016, 0.482, 20.053], [0.035, 4.042, 20.056], [4.169, 5.808, 20.089], [0.917, 2.25, 20.09], [3.406, 1.204, 20.966], [1.682, 4.769, 20.969]]}, "structure_relaxed_in_r2scan": {"lattice_angstrom": [[5.035, 0.0, 0.0], [0.0, 7.121, 0.0], [-0.005, 0.033, 38.424]], "species": ["V", "V", "C", "C", "V", "V", "V", "V", "C", "C", "V", "V", "F", "F", "F", "F", "F", "F", "F", "F", "C", "C", "C", "C", "C", "C", "C", "C", "C", "C", "C", "C", "C", "C", "C", "C", "C", "C", "C", "C", "C", "C", "C", "C", "C", "C", "C", "C", "C", "C", "C", "C", "C", "C", "C", "C", "C", "C", "C", "C", "C", "C", "C", "C", "C", "C", "C", "C", "C", "C", "C", "C", "C", "C", "C", "C", "C", "C", "C", "C", "C", "C", "C", "C", "C", "C", "C", "C", "C", "C", "C", "C", "C", "C", "C", "C", "C", "C", "C", "C", "C", "C", "C", "C", "C", "C", "C", "C", "C", "C", "C", "C", "C", "C", "C", "C", "C", "C", "C", "C", "C", "C", "C", "C", "C", "C", "C", "C", "C", "C", "C", "C", "F", "F", "F", "F", "F", "F", "F", "F", "V", "V", "C", "C", "V", "V", "V", "V", "C", "C", "V", "V", "V", "V", "V", "V", "C", "C", "C", "C", "V", "V", "V", "V", "V", "V", "V", "V", "C", "C", "C", "C", "V", "V", "V", "V"], "cartesian_positions_angstrom": [[0.949, 7.243, -15.47], [4.281, 3.672, -15.468], [2.591, 0.827, -14.564], [2.632, 4.386, -14.574], [1.706, 2.641, -14.555], [3.515, 6.201, -14.559], [4.24, 1.588, -13.785], [0.972, 5.148, -13.806], [0.157, 3.336, -13.531], [0.028, 6.894, -13.536], [1.627, 0.487, -12.845], [3.582, 4.057, -12.854], [1.588, 1.025, -11.18], [1.248, 4.763, -9.509], [3.488, 4.543, -11.174], [3.787, 1.214, -9.509], [2.465, 2.866, -9.282], [2.564, 6.426, -9.285], [5.062, 2.885, -9.306], [5.021, 6.44, -9.304], [1.254, 4.404, -8.193], [3.782, 0.844, -8.194], [2.522, 3.586, -8.145], [1.262, 0.818, -8.045], [3.772, 4.375, -8.044], [2.511, 0.027, -8.148], [5.052, 0.026, -8.152], [-0.016, 3.587, -8.153], [1.256, 5.356, -6.963], [3.775, 1.799, -6.966], [3.776, 5.332, -6.937], [1.259, 1.772, -6.938], [2.517, 6.219, -6.916], [2.515, 2.662, -6.912], [-0.0, 6.218, -6.92], [-0.002, 2.657, -6.92], [1.259, 4.444, -5.681], [3.775, 0.885, -5.682], [1.259, 0.884, -5.643], [2.518, -0.009, -5.667], [-0.003, 7.114, -5.668], [3.775, 4.445, -5.643], [2.516, 3.553, -5.661], [0.0, 3.555, -5.668], [2.514, 2.669, -4.4], [2.518, 6.23, -4.403], [3.777, 1.781, -4.416], [1.257, 1.777, -4.399], [0.002, 2.671, -4.404], [1.259, 5.338, -4.415], [-0.004, 6.227, -4.405], [3.773, 5.336, -4.398], [0.0, 0.0, -3.147], [3.777, 4.451, -3.147], [0.0, 3.561, -3.147], [3.777, 0.89, -3.147], [2.518, 0.0, -3.147], [1.259, 4.451, -3.147], [2.518, 3.561, -3.147], [1.259, 0.89, -3.147], [1.259, 1.78, -1.888], [0.0, 6.231, -1.888], [1.259, 5.341, -1.888], [0.0, 2.67, -1.888], [3.777, 1.78, -1.888], [2.518, 6.231, -1.888], [3.777, 5.341, -1.888], [2.518, 2.67, -1.888], [2.518, 3.561, -0.629], [1.259, 0.89, -0.629], [2.518, 0.0, -0.629], [1.259, 4.451, -0.629], [0.0, 3.561, -0.629], [3.777, 0.89, -0.629], [0.0, 0.0, -0.629], [3.777, 4.451, -0.629], [3.777, 5.341, 0.629], [2.518, 2.67, 0.629], [3.777, 1.78, 0.629], [2.518, 6.231, 0.629], [1.259, 5.341, 0.629], [0.0, 2.67, 0.629], [1.259, 1.78, 0.629], [0.0, 6.231, 0.629], [0.0, 0.0, 1.888], [3.777, 4.451, 1.888], [0.0, 3.561, 1.888], [3.777, 0.89, 1.888], [2.518, 0.0, 1.888], [1.259, 4.451, 1.888], [2.518, 3.561, 1.888], [1.259, 0.89, 1.888], [1.259, 1.78, 3.147], [0.0, 6.231, 3.147], [1.259, 5.341, 3.147], [0.0, 2.67, 3.147], [3.777, 1.78, 3.147], [2.518, 6.231, 3.147], [3.777, 5.341, 3.147], [2.518, 2.67, 3.147], [2.521, 0.001, 4.402], [0.004, 3.56, 4.401], [2.514, 3.56, 4.401], [5.032, 0.003, 4.399], [3.777, 4.448, 4.414], [1.259, 4.455, 4.396], [1.259, 0.891, 4.417], [3.777, 0.895, 4.394], [2.514, 2.677, 5.661], [0.003, 2.68, 5.663], [-0.004, 6.24, 5.658], [2.521, 6.236, 5.659], [1.258, 5.347, 5.64], [3.777, 5.344, 5.682], [1.257, 1.783, 5.684], [3.777, 1.787, 5.638], [2.52, 3.569, 6.913], [2.516, 0.01, 6.91], [1.257, 4.459, 6.933], [-0.001, 0.008, 6.911], [3.777, 0.895, 6.927], [5.034, 3.57, 6.915], [3.778, 4.435, 6.964], [1.256, 0.87, 6.964], [2.51, 6.205, 8.142], [2.526, 2.639, 8.14], [5.028, 2.644, 8.137], [5.046, 6.209, 8.141], [1.258, 5.414, 8.042], [3.78, 1.852, 8.035], [3.782, 5.386, 8.194], [1.255, 1.819, 8.196], [2.469, 3.369, 9.281], [2.561, 6.936, 9.276], [0.033, 3.368, 9.275], [-0.043, 6.947, 9.272], [3.78, 5.032, 9.519], [1.254, 1.46, 9.52], [3.778, 1.615, 10.849], [1.236, 5.224, 10.795], [1.06, 5.99, 12.365], [4.138, 2.465, 12.347], [2.567, 3.202, 13.065], [2.641, 6.758, 13.056], [3.49, 4.962, 13.283], [1.704, 1.4, 13.24], [1.018, 3.913, 14.073], [4.194, 0.35, 14.064], [0.095, 5.73, 14.072], [0.082, 2.161, 14.052], [1.736, 6.439, 14.966], [3.491, 2.869, 14.966], [0.966, 1.722, 15.832], [4.249, 5.284, 15.839], [1.713, 4.25, 16.674], [3.504, 0.688, 16.678], [2.61, 2.455, 16.722], [2.607, 6.016, 16.73], [0.086, 4.929, 17.623], [0.098, 1.368, 17.622], [4.244, 3.134, 17.664], [0.976, 6.696, 17.668], [3.478, 5.668, 18.511], [1.745, 2.108, 18.506], [0.961, 4.47, 19.4], [4.258, 0.909, 19.4], [1.722, 7.004, 20.246], [3.495, 3.443, 20.243], [2.604, 5.211, 20.288], [2.613, 1.65, 20.287], [0.086, 0.563, 21.184], [0.092, 4.122, 21.183], [4.229, 5.887, 21.24], [0.987, 2.327, 21.234], [3.476, 1.293, 22.077], [1.738, 4.852, 22.074]]}}], "notes_on_the_results": {"notes": ["the relaxation of cell 1 stopped before it had settled, so those values aren't a fully relaxed interface's"]}, "run_times": ["structure search with the learned potential PET-MAD (176 atoms): 1,642 s on 16 vCPUs (AMD EPYC).", "r²SCAN relaxation in our DFT code (176 atoms): 632 s on 16 vCPUs (AMD EPYC).", "r²SCAN single point in our DFT code (176 atoms): 796 s on 16 vCPUs (AMD EPYC)."]}